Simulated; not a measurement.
{"formula": "La3IrPt2", "space_group": "C2/m", "property": "Mössbauer parameters", "of": {"nucleus": "193Ir"}, "method": {"name": "r²SCAN", "program": "dft", "known_error": "These runs use's own PAW data, which differ from the ground state's."}, "notes": ["Spin–orbit coupling is left out, which can move the gradients at and beside Ir and Pt. In our tests it moved some heavy elements' by next to nothing, and Bi's in Bi₂Se₃ by over half."], "structure": {"cell": {"a": 13.927, "b": 4.59, "c": 9.815, "beta": 90.95}, "sites": [["La", "4i", 0.0286, 0, 0.3088], ["La", "4i", 0.3112, 0, 0.3621], ["La", "4i", 0.3663, 0, 0.971], ["Ir", "2a", 0, 0, 0], ["Ir", "2d", 0, 0.5, 0.5], ["Pt", "4i", 0.1659, 0, 0.8339], ["Pt", "4i", 0.3312, 0, 0.666]], "relaxed_in": "r²SCAN", "starting_structure": "a calculated one from the Alexandria database"}, "values": {"sites": {"Ir1": {"isomer_shift_mm_per_s": 2.26, "quadrupole_splitting_mm_per_s": -6.18, "Vzz_1e21_V_per_m2": -39.9, "asymmetry": 0.18, "Vzz_axis": "towards a neighbouring Pt"}, "Ir2": {"isomer_shift_mm_per_s": 2.36, "quadrupole_splitting_mm_per_s": -5.88, "Vzz_1e21_V_per_m2": -38.1, "asymmetry": 0.1, "Vzz_axis": "towards a neighbouring Pt"}}, "mean_isomer_shift_mm_per_s": 2.31}, "ground_state": {"method": "r²SCAN", "program": "dft", "energy_above_hull_meV_per_atom": 11, "magnetic_order": "none"}, "notes_on_the_results": {"notes": ["The parameters are for atoms at rest. Velocities are for the γ ray of 73 keV. The splitting has the sign of eQVzz, for the ground level's tabulated quadrupole moment Q of +751 mb (Stone, IAEA, INDC(NDS)-0833, 2021). A site's number counts its element's sites in the structure's order.", "By Löwdin's projections in the DFT code, Ir1's d orbitals hold 8.13 electrons, and dxy + dx²−y² − (dxz + dyz)/2 − dz² is +0.09, with z along the axis of Vzz; Ir2's d orbitals hold 8.13 electrons, and dxy + dx²−y² − (dxz + dyz)/2 − dz² is +0.09, with z along the axis of Vzz. These counts move charge from anions to cations, so they compare only between sites with like neighbours, and to about 0.03 electron. A positive imbalance makes Vzz more positive, but uneven p orbitals, which aren't counted, often outweigh it.", "The isomer shift is against Ir metal, from the density at the nucleus by a straight line that is fitted to the measured shifts of 7 sites. So few sites make the known error itself unsure, and five of them are complex ions, which we calculated in salts of our own choice."]}, "run_times": {"this_property": ["r²SCAN single point with electric field gradients (12 atoms, 600 k-points): 72 s on 16 vCPUs (Intel Xeon).", "r²SCAN single point with electric field gradients on a coarser k-mesh as a check (12 atoms, 288 k-points): 1.9 min on 4 vCPUs (Intel Xeon).", "r²SCAN single point (12 atoms, 288 k-points): 25 s on 16 vCPUs (AMD EPYC).", "Together these used 33 vCPU-minutes."]}}